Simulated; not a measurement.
{"formula": "La6RuAg2", "space_group": "P2_1/c", "property": "relaxed structure and formation energy", "method": {"name": "r²SCAN", "program": "dft", "known_error": "On alloys and other crystals with few anions or none in our tests, it missed measured formation enthalpies by 0.05 eV per atom and volumes by 1.5% on average. Its competing phases and elements may have used any of our builds. Put on one zero, their energies agreed within 0.13 meV per atom in nine of ten, but about one magnetic run in fifty ended in another state."}, "notes": ["DFT took every step of the relaxation. No distortion of lower symmetry was looked for, except any that an order of spins or orbitals brings, so the crystal may be unstable against one.", "The hull is built from a list of measured and predicted phases of these elements, in the same method. Most of those were relaxed by a learned potential and then loosely by DFT, which in a few left the potential's cell as it was.", "In our tests the cohesive energies of 22 transition metals missed by 0.4 eV per atom on average, and a compound carries its elements' errors in proportion.", "The states at the Fermi level are averaged over about 0.1 eV.", "A label such as La1 counts that element's sites, in the structure's order.", "The formation energy is relative to double hcp La, hcp Ru and fcc Ag.", "Our list of phases has no other structure of this formula, so none was compared."], "caution": "Some of these results are doubtful; see the notes after them.", "structure": {"cell": {"a": 6.578, "b": 9.56, "c": 10.788, "beta": 124.56}, "sites": [["La", "4e", 0.0525, 0.2001, 0.4667], ["La", "4e", 0.3664, 0.6647, 0.4633], ["La", "4e", 0.387, 0.0249, 0.28], ["Ru", "2a", 0, 0, 0], ["Ag", "4e", 0.0923, 0.0909, 0.7462]], "relaxed_in": "r²SCAN", "before_relaxation": {"source": "a calculated one from the Alexandria database", "space_group": "P2_1/c", "cell": {"a": 6.511, "b": 9.386, "c": 10.971, "beta": 123.48}, "sites": [["La", "4e", 0.0502, 0.1941, 0.4639], ["La", "4e", 0.3619, 0.6673, 0.4592], ["La", "4e", 0.3823, 0.0272, 0.2745], ["Ru", "2a", 0, 0, 0], ["Ag", "4e", 0.1053, 0.098, 0.7502]]}}, "values": {"formation_energy_eV_per_atom": -0.213, "energy_above_hull_meV_per_atom": 42, "cohesive_energy_eV_per_atom": 4.17, "band_gap_eV": 0.0, "states_at_fermi_level_per_eV_per_atom": 0.94, "unenhanced_sommerfeld_coefficient_mJ_per_K2_per_mol_of_atoms": 2.21, "density_g_per_cm3": 6.84, "volume_Å3_per_atom": 31.04, "magnetic_order": "ferromagnetic", "kind_of_order_is_decided_in_this_method": false, "net_moment_μB_per_formula_unit": 0.73, "dimensions_of_bonding": 3, "is_polar": false, "nearest_neighbours_Å": {"La–Ru": 2.63, "La–Ag": 3.06}, "neighbours": {"La1": "1 Ru at 2.93 Å, 3 Ag (1 at 3.06, 1 at 3.23 and 1 at 3.38 Å) and 9 La at 3.49 to 4.09 Å", "La2": "1 Ru at 3.09 Å, 3 Ag (1 at 3.15, 1 at 3.22 and 1 at 3.45 Å) and 8 La at 3.47 to 4.02 Å", "La3": "1 Ru at 2.63 Å, 2 Ag at 3.20 and 3.76 Å and 10 La at 3.74 to 4.12 Å [1 more Ag at 4.07 Å]", "Ru": "6 La (2 at 2.63, 2 at 2.93 and 2 at 3.09 Å) and 2 Ag at 3.24 Å", "Ag": "8 La at 3.06 to 3.76 Å and 1 Ru at 3.24 Å"}, "lowest_mixture_of_other_formulas": [{"formula": "La4Ru", "space_group": "I4_1/amd", "share_of_atoms": 0.556, "formation_energy_eV_per_atom": -0.244, "structure_is_from": "Alexandria"}, {"formula": "LaAg", "space_group": "Pnma", "share_of_atoms": 0.444, "formation_energy_eV_per_atom": -0.268, "structure_is_by_analogy": true}], "energy_above_that_mixture_meV_per_atom": 42}, "notes_on_the_results": {"notes": ["Started from a learned potential's guess instead, DFT relaxes the crystal into another form, which isn't clearly lower.", "The magnetic order is undecided, since the lowest states are too close to rank with confidence. DFT often gives a metal weak moments that the real one lacks, so this one's may not be real."]}, "run_times": {"relaxation_and_ground_state": ["The learned potential PET-MAD, first guess at the structure, which DFT may not use (18 atoms): 10 s on 4 vCPUs (Intel Xeon).", "r²SCAN single point, 2 runs (18 atoms, spin-polarised): 2.0 min (20 k-points) and 2.8 min (24 k-points) on 4 vCPUs (AMD EPYC).", "r²SCAN single point, 25 runs (18 atoms): from 10 s (60 k-points, light settings) to 5.4 min (168 k-points, spin-polarised) on 16 vCPUs, summing to 30 min.", "r²SCAN relaxation, 5 runs (18 atoms, spin-polarised): from 33 s (24 k-points, 5 steps) to 8.4 min (72 k-points, 11 steps) on 16 vCPUs (AMD EPYC), summing to 14 min.", "r²SCAN single point with band energies (18 atoms, 180 k-points, bands at 155 k-points, spin-polarised): 4.4 min on 16 vCPUs (Intel Xeon).", "Together these used 13 vCPU-hours."]}}